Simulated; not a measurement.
{"formula": "BaNiCl5", "space_group": "Immm", "property": "effective masses", "method": {"name": "r²SCAN+U+rVV10 without spin–orbit coupling or phonons, as the bare bands' conductivity masses, averaged over each edge's carriers at 300 K", "program": "The DFT code and BoltzTraP2 26.3.1", "known_error": "We have no test on magnets, whose masses depend strongly on the functional and the U."}, "notes": ["The layers lie in the ab plane.", "A carrier's mass is the harmonic mean over directions.", "The distance to the next band is the least at one k-point, among the states within 0.1 eV of the edge.", "The moments are held in their order, which a real crystal may have lost at 300 K. Another order, even of nearly the same energy, can halve or double a heavy mass.", "Values are capped at 50 mₑ. A heavier mass is only rough, and the interpolation's noise can make it far too light.", "These masses can depend strongly on the U, and with the same U two codes differed by a quarter in one of our tests. Real carriers in such a crystal may hop as small polarons, which are left out.", "The remaining notes are on the crystal's structure and ground state.", "In our tests on five chlorides and bromides, the gap in r²SCAN with a U was up to 1.5 eV too narrow.", "r²SCAN+U+rVV10 can choose the wrong magnetic order, or give one to a crystal that really has none."], "caution": "Some of these results are doubtful; see the notes after them.", "structure": {"cell": {"a": 5.007, "b": 6.455, "c": 10.525}, "sites": [["Ba", "2a", 0, 0, 0], ["Ni", "2c", 0.5, 0.5, 0], ["Cl", "2d", 0.5, 0, 0.5], ["Cl", "8l", 0, 0.2474, 0.3538]], "relaxed_in": "r²SCAN+U+rVV10 (U = 2.4 eV on Ni)", "starting_structure": "a calculated one from the Alexandria database"}, "values": {"electron_mass_mₑ": 2.4, "electron_masses_by_direction_mₑ": {"along b": 0.8, "along c": "over 50", "along a": "over 50"}, "electron_mass_within_layers_mₑ": 1.6, "electron_density_of_states_mass_mₑ": 8.6, "effective_density_of_conduction_states_at_300_K_per_cm3": 6.3e+20, "distance_to_the_next_conduction_band_of_its_spin_eV": 1.51, "hole_mass_mₑ": 1.9, "hole_masses_by_direction_mₑ": {"along b": 0.88, "along a": 2.9, "along c": 12}, "hole_mass_within_layers_mₑ": 1.3, "hole_density_of_states_mass_mₑ": 3.5, "effective_density_of_valence_states_at_300_K_per_cm3": 1.7e+20, "distance_to_the_next_valence_band_of_its_spin_eV": 0.04}, "ground_state": {"method": "r²SCAN+U+rVV10", "program": "dft", "energy_above_hull_meV_per_atom": 115, "magnetic_order": "antiferromagnetic"}, "notes_on_the_results": {"notes": ["Electrons: 0.80 mₑ along b, 60 along c and 220 along a, with a harmonic mean of 2.37. Within the layers the mass runs from 0.80 mₑ along b to 220 along a, with a harmonic mean of 1.60, or 1.58 with the heavier counted as 50. Their density-of-states mass, with all bands and valleys, is 8.57 mₑ. At the edge's own wavevector, the next band of its spin lies 1.55 eV higher. Among the states within 0.1 eV of the edge, that vertical distance falls to about 1.51 eV.", "The gap of these bands, 0.50 eV, is well under HSE06's, 1.50, but HSE06 can overstate the gaps of such compounds, so either may be the nearer.", "The real crystal may be a metal, without these band edges.", "The magnetic cell is twice as large as the crystal's primitive cell. That folds the bands, so the next band can be the same one, brought from another wavevector."]}, "run_times": {"this_property": ["r²SCAN+U+rVV10 single point with band energies, 6 runs (14 atoms, 120 k-points, spin-polarised): from 20 s (bands at 1 k-point) to 1.7 min (bands at 284 k-points) on 16 vCPUs (Intel Xeon), summing to 4.9 min.", "BoltzTraP2, band interpolation and Boltzmann transport (14 atoms, 12 bands, 568 irreducible k-points): 9 s on 4 vCPUs (AMD EPYC).", "Together these used 79 vCPU-minutes."]}}